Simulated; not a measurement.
{"formula": "SrAg(HF2)F4", "space_group": "P-1", "property": "Bader charges", "method": {"name": "r²SCAN, with Bader's analysis of the density", "program": "our DFT code", "known_error": "In our tests on over 100 crystals, our DFT code's and VASP's mean charges of an element differed by 0.01 e in the median, and by about 0.3 e at most, in perchlorates, where our DFT code's match a calculation with all the electrons."}, "notes": ["Sites are numbered by element in the order of the structure's list, and are given only where an element's atoms differ by 0.05 e or more.", "A Bader charge is not an oxidation state: in a salt it's usually smaller, and in an alloy it also counts how the atoms share the space.", "Our own script averages the atoms' charges, and gives any maximum of the density on a bond between two like atoms of a non-metal or metalloid to those atoms.", "The remaining notes are on the crystal's structure and ground state.", "In our tests on oxides and fluorides of Cu or Ag that is beyond divalent, the gap in r²SCAN was typically 45 to 65% narrower than HSE06's, which may itself be too wide."], "structure": {"cell": {"a": 4.282, "b": 4.971, "c": 6.055, "alpha": 83.41, "beta": 69.72, "gamma": 89.66}, "sites": [["Ag", "1a", 0, 0, 0], ["Sr", "1h", 0.5, 0.5, 0.5], ["H", "1b", 0, 0, 0.5], ["F", "2i", 0.0187, 0.784, 0.449], ["F", "2i", 0.2587, 0.3312, 0.936], ["F", "2i", 0.3691, 0.8788, 0.7498]], "relaxed_in": "r²SCAN", "starting_structure": "a calculated one from the Alexandria database"}, "values": {"mean_charges_e": {"Ag": 1.53, "Sr": 1.77, "H": 0.74, "F": -0.67}, "charges_of_unlike_sites_e": {"F1": -0.81, "F2": -0.59, "F3": -0.62}, "mean_basin_volumes_Å3": {"Ag": 15.1, "Sr": 16.7, "H": 0.8, "F": 14.6}}, "ground_state": {"method": "r²SCAN", "program": "our DFT code", "energy_above_hull_meV_per_atom": 12, "magnetic_order": "none"}, "notes_on_the_results": {"notes": ["The remaining notes are on the crystal's structure and ground state.", "The crystal's relaxation began in space group P1 with 9 atoms in the primitive cell, and ended within 0.03 Å of the higher symmetry of space group P-1."]}, "run_times": {"this_property": ["Our DFT code, r²SCAN single point with Bader charges (9 atoms, 360 k-points): 9 s on 16 vCPUs (Intel Xeon)."]}}